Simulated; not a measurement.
{"formula": "ReFeP", "space_group": "Pnma", "property": "orbital make-up of the electronic states", "method": {"name": "r²SCAN, with Löwdin's projections of the states", "program": "our DFT code", "known_error": "In our tests on 61 crystals, our DFT code and VASP agreed within 0.05 eV on a centre and 1 point on a share nine times in ten, but another choice of orbitals often changes a share by 10 to 60% of itself, and typically moves a centre by 0.1 eV, or by 0.3 for an early metal's d and 0.7 for a metal's p."}, "notes": ["Our DFT code projects the states on free atoms' orbitals, made orthogonal by Löwdin's method, and our own script averages over energy, so counts and shares are approximate.", "A shell's centre is the mean energy of the middle 80% of its filled states, over all its element's atoms, and its marks are the means around their 10% and 90% points. Its count includes its share of the bonds, so a formally empty shell has one too.", "Energies are from the Fermi level, and states are counted down to −12 eV, or −17 for P 3p. A shell may have gaps between its marks, so its centre is a mean and needn't be a level. Weight in a distant band can pull a mark far out, and the centre too.", "Densities of states are of both spins, and are converged to about 5%, except beside narrow peaks and in dips. Those at the Fermi level are averaged over about 0.1 eV, so beside a steep edge they take in its tail.", "The rest of the states lies in shells that aren't named, such as most elements' outer s, or in no orbital, as between the atoms. Most metals' empty p shells aren't projected on, so their neighbours' counts and shares take in part of that weight.", "These states are calculated without spin–orbit coupling, which would split Re 5d.", "The remaining notes are on the crystal's structure and ground state.", "r²SCAN puts the magnetic metals Cr, Fe and Co too low in energy beside many of their compounds, so one that has been made can seem unstable, most of all where that element is among its competing phases."], "structure": {"cell": {"a": 5.712, "b": 3.745, "c": 6.518}, "sites": [["Re", "4c", 0.0325, 0.25, 0.1648], ["Fe", "4c", 0.1389, 0.25, 0.568], ["P", "4c", 0.2666, 0.25, 0.8787]], "relaxed_in": "r²SCAN", "starting_structure": "a calculated one from the Materials Cloud three-dimensional crystals database, as copied in the data set Massive Atomic Diversity"}, "values": {"filled_shells": {"Re 5d": {"electrons_per_atom": 6.0, "centre_eV": -3.63, "lower_mark_eV": -7.2, "upper_mark_eV": -1.1}, "Fe 3d": {"electrons_per_atom": 7.0, "centre_eV": -2.57, "lower_mark_eV": -5.6, "upper_mark_eV": -1.0}, "P 3p": {"electrons_per_atom": 3.5, "centre_eV": -6.57, "lower_mark_eV": -8.7, "upper_mark_eV": -3.5}}, "states_at_the_fermi_level_per_eV_per_atom": 0.26, "mean_states_per_eV_per_atom_in_ranges_from_the_fermi_level": {"−1.5 to 0 eV": 0.7, "−0.3 to 0 eV": 0.15, "0 to 0.3 eV": 0.66, "0 to 1.5 eV": 0.8}, "shares_at_the_fermi_level_percent": {"Fe 3d": 56, "Re 5d": 38, "P 3p": 2, "the rest": 3}, "states_at_the_fermi_level_per_eV_per_atom_of_its_element": {"Re 5d": 0.3, "Fe 3d": 0.44, "P 3p": 0.019}}, "ground_state": {"method": "r²SCAN", "program": "our DFT code", "energy_above_hull_meV_per_atom": 51, "magnetic_order": "none"}, "notes_on_the_results": {"notes": ["Within 1.5 eV of the Fermi level the density of states, per eV and atom and averaged over about 0.1 eV, is highest (1.35) at −1.30 eV. It stays above half of that from −2.38 to −0.83 eV, which reaches beyond those 1.5 eV. Within 1.5 eV of the Fermi level it is lowest (0.15) at −0.15 eV."]}, "run_times": {"this_property": ["Our DFT code, r²SCAN single point with density of states (12 atoms, 360 k-points, 2,160-point k-mesh for the density of states): 32 s on 16 vCPUs (AMD EPYC)."]}}